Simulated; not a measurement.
{"formula": "Cu4SiP8", "space_group": "I4_1/a", "property": "point defect", "of": {"defect": "O on P's site", "site": ["P", "16f", 0.0886, 0.1356, 0.3715]}, "method": {"name": "r²SCAN supercell at one k-point, searched from several starting structures in PBEsol, corrected for its size, and set against HSE06's band edges", "program": "VASP 6.6.1, with our DFT code for the band edges and the permittivity, and pydefect 0.10.1 for the correction", "known_error": "Twenty donors' levels were 0.15 eV from measured ones on average, but the seven deeper than 0.1 eV were 0.4 off and the worst 1.4; formation energies were 0.5 eV off for Schottky and Frenkel pairs, nearly all in halides, and a like calculation of neutral oxygen vacancies was 0.8 eV off."}, "notes": ["Charges from +1 to −1 were calculated, in a supercell of 78 atoms whose images lie 12.1 Å apart. There, at one mean-value k-point, away from Γ, VASP relaxed twelve defect structures with PBEsol, and then, with r²SCAN, the best at each charge that the defect held. A relaxation stops, often at its first step in the second functional, once it is predicted to gain under 4 meV more in the first or 8 meV in the second, and that gain is counted. One that runs out of steps may have up to 50 meV left. The size correction (after Kumagai and Oba) uses a static permittivity of 15.1 to 15.5 by axis. Of two sites it is on the one that is lowest at a charge of +1, by 0.72 eV in PBEsol. Its other charges were started only there, and on another site its levels may differ.", "O₂ is taken as no richer than at 1000 K and 1 bar, and all else is at 0 K.", "Only the nearest neighbours are listed, so longer bonds may be left out.", "The remaining notes are on the crystal's structure and ground state.", "The gap in r²SCAN is typically 20 to 30% too narrow, by our tests."], "values": {"host_band_gap_eV": 1.92, "stable_charges": [1, -1], "transition_levels": [{"charges": "+1/-1", "above_valence_band_eV": 1.0, "below_conduction_band_eV": 0.93}], "formation_energy_with_fermi_level_at_valence_band_top_eV": {"+1": 2.21, "0": 3.79, "-1": 4.21}, "formation_energy_with_fermi_level_in_mid_gap_eV": 3.17, "growth_for_these_energies": {"favours_the_defect": "most", "chemical_potentials_from_elements_at_0_K_eV": {"O": -4.3, "P": -0.22}, "in_equilibrium_with": ["the phases into which the crystal would decompose, in its place", "solid Cu₂P from Alexandria", "solid CuP₂ from the Materials Project", "solid CuSi₂P₃ from Alexandria", "solid SiO₂ from the Materials Project"]}}, "structure": {"origin_choice": 2, "cell": {"a": 12.182, "c": 5.7}, "sites": [["Cu", "16f", 0.0121, 0.0481, 0.6893], ["Si", "4a", 0, 0.25, 0.125], ["P", "16f", 0.0886, 0.1356, 0.3715], ["P", "16f", 0.1536, 0.4776, 0.1041]], "relaxed_in": "r²SCAN", "starting_structure": "a calculated one from the Materials Project"}, "ground_state": {"method": "r²SCAN", "program": "our DFT code", "energy_above_hull_meV_per_atom": 8, "magnetic_order": "none"}, "notes_on_the_results": {"notes": ["Aligned by the mean electrostatic potential, HSE06's valence-band top lies 0.41 eV below r²SCAN's, and its conduction-band bottom 0.08 eV above r²SCAN's, whose gap is 1.43 eV with the supercell's settings. Unless it is said below, a deep level stays put while those edges move, so its depth changes by that edge's shift.", "The level (+1/−1) takes more than one electron at once (negative U), and there the charge 0 lies 0.59 eV higher.", "At a charge of +1, it has 1 P at 1.67 Å and 1 Si at 1.73 Å, where P had 1 P at 2.18 Å, 1 Si at 2.25 Å and 3 Cu at 2.30 to 2.58 Å (of which 3 Cu are now 2.94 to 3.34 Å away), and lies 0.7 Å off the site. At a charge of −1, it has 1 Si at 1.63 Å and 2 Cu at 2.09 to 2.13 Å, where P had 1 P at 2.18 Å, 1 Si at 2.25 Å and 3 Cu at 2.30 to 2.58 Å (of which 1 Cu is now 3.41 Å away and 1 P is now 2.80 Å away), and lies 0.8 Å off the site.", "These energies put the crystal 8 meV per atom above its competing phases of other formulas, which is within the functional's error, so it is taken as level with them, which narrows the chemical potentials' range or fixes them."]}, "run_times": {"this_property": ["Our DFT code, r²SCAN single point (26 atoms, 24 k-points): 16 s on 4 vCPUs (AMD EPYC).", "Our DFT code, HSE06 single point with band energies (26 atoms, 45 k-points, bands at 4 k-points): 5.0 min on 16 vCPUs (AMD EPYC).", "Our DFT code, r²SCAN single point with band energies (26 atoms, 45 k-points, bands at 4 k-points): 15 s on 4 vCPUs (AMD EPYC).", "Our DFT code, r²SCAN DFPT Γ-point phonons, permittivity and Born charges with their ground state (26 atoms, 45 k-points, further k-points of its own for the field's response): 1.7 min on 16 vCPUs (AMD EPYC).", "pydefect, finite-size charge corrections, 11 runs: 2 to 3 s each on 4 vCPUs, summing to 23 s.", "Its runs, timed or not, include those on the perfect crystal, and any on an element, but not those behind its hull of competing phases."]}}